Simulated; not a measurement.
{"formula": "Cr2Ni9Al", "space_group": "P4/mmm", "property": "plasma frequency and Fermi velocity", "method": {"name": "r²SCAN", "program": "The DFT code and BoltzTraP2 26.3.1", "known_error": "In our tests on 28 metals, its plasma frequencies missed the measured ones by 13% in the median and were mostly too high, most of all in the magnets Fe and FeSn, at 1.7 and 2.6 times the measured."}, "notes": ["BoltzTraP2 interpolated the bands from 980 irreducible k-points. The sums over the Fermi surface are at 300 K, without spin–orbit coupling. The plasma frequency is Drude's, unscreened. All electrons are taken to have one mean free path λ, which isn't calculated. Correlations that make electrons heavier are left out.", "These are the figures of the magnetic order that is given, and can change much with that order.", "The remaining notes are on the crystal's structure and ground state.", "r²SCAN puts the magnetic metals Cr, Fe and Co too low in energy beside many of their compounds, so one that has been made can seem unstable, most of all where that element is among its competing phases.", "r²SCAN can give a metal moments that are too large, or that the real one lacks, and can choose the wrong order."], "structure": {"cell": {"a": 3.52, "c": 10.617}, "sites": [["Cr", "2g", 0, 0, 0.3329], ["Ni", "1c", 0.5, 0.5, 0], ["Ni", "2e", 0, 0.5, 0.5], ["Ni", "2h", 0.5, 0.5, 0.332], ["Ni", "4i", 0, 0.5, 0.1665], ["Al", "1a", 0, 0, 0]], "relaxed_in": "r²SCAN", "starting_structure": "a calculated one from the Alexandria database"}, "values": {"plasma_frequency_eV": 3.02, "rms_fermi_velocity_1e5_m_per_s": 1.99, "resistivity_times_mean_free_path_1e-16_ohm_m2": 13.7, "lowest_plasma_frequency_eV": 2.42, "highest_plasma_frequency_eV": 3.28, "resistivity_times_mean_free_path_along_best_axis_1e-16_ohm_m2": 11.3, "resistivity_times_mean_free_path_along_worst_axis_1e-16_ohm_m2": 23.8, "spin_polarisation_of_current_percent": 19}, "ground_state": {"method": "r²SCAN", "program": "dft", "energy_above_hull_meV_per_atom": 16, "magnetic_order": "ferrimagnetic"}, "notes_on_the_results": {"notes": ["The plasma frequency is 3.28 eV in the ab plane and 2.42 along c, with a root mean square of 3.02.", "The resistivity times λ is 11.3 × 10⁻¹⁶ Ω m² in the ab plane and 23.8 along c, with a harmonic mean of 13.7.", "The mean plasma frequency is 2.33 eV for the majority spin and 1.93 eV for the minority spin, which add in squares. In these sums the two spins have 0.91 and 0.05 states per eV and atom, with root-mean-square velocities of 1.58 and 5.52 × 10⁵ m/s. With one relaxation time, the current's spin polarisation is 19%, in favour of the majority spin."]}, "run_times": {"this_property": ["r²SCAN single point with band energies, 10 runs (12 atoms, 800 k-points, spin-polarised): from 22 s (bands at 72 k-points) to 55 s (bands at 320 k-points) on 16 vCPUs (AMD EPYC), summing to 5.5 min.", "BoltzTraP2, band interpolation and Boltzmann transport, 4 runs (12 atoms): from 7 s (28 bands, 72 irreducible k-points) to 15 s (28 bands, 980 irreducible k-points) on 4 vCPUs (AMD EPYC), summing to 39 s.", "Together these used 90 vCPU-minutes."]}}